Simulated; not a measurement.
{"formula": "C12H9NO3", "space_group": "P-1", "property": "band gap", "method": {"name": "HSE06, without phonons or spin–orbit coupling, but for the values that name the coupling", "program": "dft", "known_error": ""}, "notes": ["Coordinates of k are in the reciprocal axes of the conventional cell."], "structure": {"cell": {"a": 4.787, "b": 9.549, "c": 11.061, "alpha": 87.31, "beta": 77.94, "gamma": 81.27}, "sites": [["C", "2i", 0.02, 0.1996, 0.1849], ["C", "2i", 0.031, 1.0106, 0.6854], ["C", "2i", 0.0744, 0.1196, 0.2892], ["C", "2i", 0.1462, 0.8504, 0.8872], ["C", "2i", 0.195, 0.0576, 0.7607], ["C", "2i", 0.2297, 0.173, 0.3675], ["C", "2i", 0.2578, 0.9772, 0.862], ["C", "2i", 0.2664, 0.5927, 0.3357], ["C", "2i", 0.3569, 0.2242, 0.435], ["C", "2i", 0.3855, 0.6611, 0.4226], ["C", "2i", 0.4924, 0.2833, 0.5106], ["C", "2i", 0.5071, 0.5179, 0.2344], ["H", "2i", -0.0146, 0.0733, 0.6057], ["H", "2i", 0.1069, 0.298, 0.1624], ["H", "2i", 0.126, 0.6711, 0.2914], ["H", "2i", 0.1333, 0.5146, 0.3829], ["H", "2i", 0.2795, 0.1569, 0.7394], ["H", "2i", 0.2907, 0.5247, 0.103], ["H", "2i", 0.3878, 0.0125, 0.9202], ["H", "2i", 0.3597, 0.5647, 0.7227], ["H", "2i", 0.3564, 0.4052, 0.812], ["O", "2i", 0.0665, 0.6669, 0.027], ["O", "2i", 0.3905, 0.4513, 0.1492], ["O", "2i", 0.3877, 0.7959, 0.0473], ["N", "2i", 0.2052, 0.7656, 0.9942]], "relaxed_in": "r²SCAN+rVV10", "starting_structure": "a measured one from the Crystallography Open Database"}, "values": {"band_gap_eV": 2.48, "gap_type": "direct", "valence_top_at": "zone-boundary point k = (0.5, 0.5, 0.5)", "conduction_bottom_at": "zone-boundary point k = (0.5, 0.5, 0.5)", "least_direct_gap_eV": 2.48, "band_gap_with_spin_orbit_eV": 2.48}, "ground_state": {"method": "r²SCAN+rVV10", "program": "dft", "energy_above_hull_meV_per_atom": 474, "band_gap_eV": 1.68, "magnetic_order": "none"}, "notes_on_the_results": {"notes": ["The conduction bands are as low at the zone-boundary point k = (0.5, 0.5, 0), to within 0.01 eV.", "Spin–orbit coupling doesn't change the gap in r²SCAN on this structure, and so is taken not to change HSE06's.", "The remaining notes are on the crystal's structure and ground state.", "Its volume ends 9% smaller than in the measured structure from which it began. The calculation leaves out thermal and zero-point expansion."]}, "run_times": {"this_property": ["HSE06 single point with band energies (50 atoms, 20 k-points, bands at 6 k-points): 30 s on 32 vCPUs (Intel Xeon).", "r²SCAN single point, 2 runs (50 atoms): 6 s (20 k-points) and 12 s (84 k-points) on 16 vCPUs (AMD EPYC).", "r²SCAN single point with band energies, 3 runs (50 atoms, 20 k-points): from 9 s (bands at 45 k-points) to 11 s (bands at 15 k-points) on 16 vCPUs, summing to 31 s.", "r²SCAN+SOC single point with band energies (50 atoms, 20 k-points, with a search for the band edges over many further k-points): 22 s on 16 vCPUs (AMD EPYC).", "Together these used 35 vCPU-minutes.", "Of these, the runs added for a study of the band edges with spin–orbit coupling (methods run: r²SCAN, r²SCAN+SOC) used 19 vCPU-minutes.", "A calculation may also rest on runs that weren't added for it."]}}